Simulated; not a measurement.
{"formula": "TiFe", "space_group": "Pm-3m", "property": "the elastic constants, and the bulk, shear and Young's moduli", "method": {"name": "small strains, starting from the crystal as relaxed in vdW-DF3-opt2", "program": "VASP 6.6.1", "run_in": "vdW-DF3-opt2", "as_run": ["VASP strained the relaxed crystal, in vdW-DF3-opt2."], "in_general": "The cell is strained slightly along each independent direction, its atoms are relaxed, and the elastic constants are read from the stresses, in the ground state's own method and magnetic order. The moduli are Hill's means for a dense polycrystal at 0 K. They say how a perfect crystal gives at first, and nothing of when it yields or breaks. Our DFT code, VASP or ABINIT gives the forces and stresses, and our own scripts fit the constants to them. Outside our DFT code they also relax the atoms, and they correct VASP's stress for its cutoff."}, "notes": ["VASP strained the relaxed crystal, in vdW-DF3-opt2."], "values": {"bulk_modulus_in_GPa": 205, "shear_modulus_in_GPa": 100, "Young's_modulus_in_GPa": 258}, "structure": {"cell": {"a": 2.929}, "sites": [["Ti", "1a", 0, 0, 0], ["Fe", "1b", 0.5, 0.5, 0.5]], "relaxed_in": "vdW-DF3-opt2", "starting_structure": "a measured one from the Crystallography Open Database"}, "notes_on_the_results": {"notes": ["Elastic constants in GPa (atoms relaxed under strains of about 2%): C₁₁ = 405, C₁₂ = 105, C₄₄ = 75.8.", "A polycrystal, by Hill's mean: bulk modulus 205 GPa, shear modulus 99.9 GPa, Young's modulus 258 GPa, Poisson's ratio 0.29."]}, "run_times": {"this_calculation": ["The learned potential PET-OMat, finite-difference Hessian to precondition DFT's relaxation, 2 runs (2 atoms): 1 s each on 4 vCPUs (AMD EPYC).", "VASP, vdW-DF3-opt2 relaxation in a fixed cell for the elastic constants, 2 runs (2 atoms, 28×28×28 k-mesh, 1 step): 4.9 to 5.7 min each on 16 vCPUs (AMD EPYC).", "Together these used 2.8 vCPU-hours."]}}